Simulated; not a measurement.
{"formula": "WCr", "space_group": "Pm-3m", "property": "magnetocrystalline anisotropy and orbital moments", "method": {"name": "r²SCAN with spin–orbit coupling, by second variation with a local stand-in for r²SCAN's exchange–correlation kernel in the spins' response", "program": "dft", "known_error": "We haven't tested its orbital moments against measurements."}, "notes": ["Orbital moments are means over a site's atoms, within atomic spheres, in second variation, and positive where parallel to the atom's spin.", "The finest k-mesh has 1,372 points, with 30 empty bands and a smearing of 0.1 eV.", "The remaining notes are on the crystal's structure and ground state.", "r²SCAN puts the magnetic metals Cr, Fe and Co too low in energy beside many of their compounds, so one that has been made can seem unstable, most of all where that element is among its competing phases."], "caution": "The crystal's structure or ground state is in some doubt; see the notes after the results.", "values": {"anisotropy_constant_MJ_per_m3": null, "orbital_moments_μB": {"spins along a": {"W": -0.008}}}, "structure": {"cell": {"a": 3.011}, "sites": [["W", "1a", 0, 0, 0], ["Cr", "1b", 0.5, 0.5, 0.5]], "relaxed_in": "r²SCAN", "starting_structure": "a calculated one from the Alexandria database"}, "ground_state": {"method": "r²SCAN", "program": "dft", "energy_above_hull_meV_per_atom": 144, "magnetic_order": "ferromagnetic", "kind_of_order_is_decided_in_this_method": false}, "notes_on_the_results": {"notes": ["Spin–orbit coupling is added to the collinear state by second variation. In r²SCAN the spin moments within atomic spheres are W −0.11, Cr 0.23 μB.", "The crystal and its order are cubic, so to second order in the coupling no direction is favoured. The fourth-order constant that is left isn't calculated. In a metal it is usually some hundredths of a MJ/m³, but can be much more where an atom has a large orbital moment.", "The remaining notes are on the crystal's structure and ground state.", "The magnetic order is undecided, since the lowest states are too close to rank with confidence. DFT often gives a metal weak moments that the real one lacks, so this one's may not be real."]}, "run_times": {"this_property": ["r²SCAN single point with force-theorem magnetic anisotropy (2 atoms, 1,372 k-points, spin-polarised): 12 s on 4 vCPUs (AMD EPYC)."]}}